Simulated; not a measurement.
{"fragment": "CpH", "formula": "C5H6", "abbreviations": {"CpH": "cyclopentadiene, C5H6"}, "face": "Ti₅Si₃(0001)", "about": "Part of a network of reactions for the thermal atomic layer deposition of Ti5Si3 on itself. The slab was cut from the crystal at rev-vdW-DF2's lattice (a = 7.444, c = 5.105 Å), and is 7.7 Å thick, with its lowest 53% of atoms held and Si and Ti outermost. In rev-vdW-DF2 it had the lowest surface energy of 13 endings of 3 low-index faces that aren't polar, each in its smallest cell, at chemical potentials midway between those of the film's equilibria with its two neighbouring solids. It's a magnet in rev-vdW-DF2, with up to 0.3 μB on an atom, and the learned potentials that proposed its structures take no spin. In rev-vdW-DF2's tests of this slab with Cl, CO and an adatom, a finer k-mesh than the energies' moved an energy of adsorption by up to 0.005 eV (0.2%), and more held layers by 0.08 eV (3.8%), where the percentages are of those energies' mean size. The moments lie in the slab's held underside, and the calculated crystal has none. They vary by a few μB a cell with the method and the k-mesh, at little cost in energy. r²SCAN+rVV10 would make the clean slab a stronger magnet, and 10 meV an atom lower than without spin, but that state isn't used.", "method": "Plane-wave PAW DFT. rev-vdW-DF2 made the structures and vibrations, from starts that learned potentials proposed, and r²SCAN+rVV10, optB88-vdW and RPBE are single points on those structures. optB88-vdW is close kin to rev-vdW-DF2, so their agreement shows little, and RPBE has no dispersion, so it binds large fragments too weakly. A star marks what is adsorbed. Each fragment is alone in its cell on a clean face, where a film that grows is crowded and rough. Energies are electronic, with no zero-point energy unless they say so. The slab is Ti54Si36, with its lowest 48 atoms held, in a cell of 1.44 nm² by 25 Å, with a dipole correction. Its k-mesh is 2×2 shifted for structures and 3×3 shifted for energies, which are extrapolated from a Gaussian smearing of 0.2 eV. Each energy had a search for lower electronic states. rev-vdW-DF2's also tested for a magnet, and the other methods have spin only where it found one. Free molecules and solids were relaxed in rev-vdW-DF2 too, in cells and meshes of their own, and each method has one cutoff for them and the slab. Atoms count as bonded within 1.22 times the sum of their covalent radii plus 0.1 Å, and hollows of different stacking aren't told apart. Wavenumbers are with the slab held still, so by the reduced mass the stretch of a bond to one of its atoms is too low, by up to about half where that atom is much the lighter.", "search": "The learned potential PET-MAD relaxed 112 starts, which were made by docking it at random sites. It then tried 96 changes to the lowest. Another learned potential relaxed 144 more starts. DFT relaxed 5 of the proposed structures.", "known_errors": ["Against 9 binding energies of H, O and small molecules on Ru, Rh and Ir, derived from measurements, the mean absolute error was 0.33 eV (29% of the mean size) in rev-vdW-DF2, 0.49 (43%) in r²SCAN+rVV10, 0.33 (29%) in optB88-vdW and 0.29 (25%) in RPBE. In rev-vdW-DF2, all of them were too strong. RPBE's error is mostly that of NH₃ and two alkanes, which it binds too weakly or not at all. In rev-vdW-DF2, 7 differences between them of over 0.2 eV (0.61 on average) were 25% off, and 100% had the right sign. So rev-vdW-DF2 missed our pass mark (0.2 eV and 25%, with differences under 50% off and 85% right in sign). Trends between faces are barely tested. No measured case had a halogen, a precursor or a large ligand, or was on Mo or a compound.", "A random 75 early fragments were searched again, about three times as hard and from another seed. In rev-vdW-DF2 that found a state over 0.1 eV lower (3% of a mean formation energy) in 6 of them, by at most 0.8 eV. The larger ones among them had had about 50 to 65 starts on PET-MAD, where later ones have 112."], "first_starts_that_became_something_else_on_PET-MAD": {"cyclo[CCHCH2CHCH]* + H*": 6, "(Cp)* + H*": 4, "cyclo[CCH2CHCHCH]* + H*": 1}, "adsorption_energy_eV": {"reaction": "CpH(g) → CpH*", "rev-vdW-DF2": -2.26, "r²SCAN+rVV10": -2.37, "optB88-vdW": -2.1, "RPBE": -0.77, "range": "1.60 eV, 85% of their mean size (0.27 eV without RPBE)", "signs": "agree"}, "formation_energy_eV": {"reaction": "5 CH4(g) → CpH* + 7 H2(g)", "rev-vdW-DF2": 3.74, "r²SCAN+rVV10": 4.39, "optB88-vdW": 3.88, "RPBE": 5.73, "range": "1.99 eV, 45% of their mean size (0.65 eV without RPBE)", "signs": "agree"}, "desorption": {"about": "Whole, by detailed balance with an ideal gas, assuming that every collision sticks with no barrier, on 15 sites a nm². It may react sooner. The adsorbate's atoms vibrate harmonically on a rigid slab, with imaginary modes and those under 50 cm⁻¹ raised to that, which understates the entropy of what is loosely bound.", "°C": [200, 300, 400], "rev-vdW-DF2_zero_point_change_on_adsorbing_eV": -0.02, "free_energy_of_adsorption_at_10_Pa_eV": {"rev-vdW-DF2": [-0.93, -0.66, -0.38], "r²SCAN+rVV10": [-1.05, -0.77, -0.5], "optB88-vdW": [-0.77, -0.49, -0.22], "RPBE": [0.56, 0.84, 1.11]}, "log10_rate_constant_per_s": {"rev-vdW-DF2": [-5.9, -1.8, 1.1], "r²SCAN+rVV10": [-7.2, -2.8, 0.2], "optB88-vdW": [-4.2, -0.4, 2.3], "RPBE": [9.9, 11.3, 12.2], "range": [17.1, 14.1, 12.0], "range_without_RPBE": [3.0, 2.4, 2.1]}}, "in_rev-vdW-DF2": {"bonded": "C to 2 Ti (×2); C to 1 Ti (×2); C to 1 Si and 1 Ti; H to 1 Ti", "bonds_to_the_slab_Å": {"C1–Ti(s)": [2.44, 2.47], "C3–Ti(s)": [2.12], "C5–Si(s)": [2.27], "C5–Ti(s)": [2.52], "C7–Ti(s)": [2.4], "H8–Ti(s)": [2.02], "C10–Ti(s)": [2.29, 2.44]}, "own_bonds_Å": {"C1–C3": 1.46, "C3–C5": 1.47, "C5–C7": 1.53, "C1–C10": 1.49, "C7–C10": 1.53}, "bader_charge_e": -1.14, "bader_charges_e": {"C1": -0.3, "C3": -0.25, "C5": -0.33, "C7": -0.04, "C10": -0.4}, "work_function_eV": {"clean": 4.54, "with_it": 4.01}, "d_band_centre_of_the_bonded_atoms_when_clean_eV": 0.95, "moment_of_the_cell_μB": {"clean": 2.07, "with_it": 1.78}, "largest_move_of_a_slab_atom_Å": 0.29, "wavenumbers_cm-1": "89 136 147 224 291 364 456 533 586 664 706 804 882 885 910 933 953 974 1000 1022 1065 1165 1215 1222 1280 1297 1555 2545 2906 2966 3036 3060 3121", "poses_and_their_eV_above_it_on_the_structures_mesh": [["C to 1 Ti (×3); C to 1 Si and 1 Ti; H to 1 Ti; C to 3 Ti", 0.0], ["C to 1 Ti (×3); C to 3 Ti; H to 1 Ti; C to 1 Si and 1 Ti", 0.0], ["C to 2 Ti (×2); C to 1 Ti (×2); C to 1 Si and 1 Ti; H to 1 Ti", 0.0], ["C to 1 Ti (×3); C to 1 Si and 1 Ti; H to 1 Ti; C to 3 Ti", 0.03], ["C to 1 Ti (×2); C to 3 Ti; H to 1 Ti", 0.14]], "structure_Å": "C1 0.00 0.00 1.79; H2 -0.99 -0.01 2.26; C3 0.91 -1.11 2.04; H4 0.65 -2.00 2.60; C5 2.28 -0.60 1.87; H6 3.08 -1.14 2.39; C7 2.19 0.91 2.15; H8 3.06 1.51 1.73; H9 2.30 1.13 3.23; C10 0.78 1.26 1.68; H11 0.35 2.15 2.15; Ti(s) 0.85 -1.32 -0.07; Ti(s) -0.56 1.37 -0.18; Si(s) 3.38 -0.94 -0.08; Ti(s) 2.37 1.50 -0.17"}, "doubts": ["Some of these results are doubtful; see the notes after them."], "notes_on_the_results": {"doubts": ["It has no spin in r²SCAN+rVV10, which would make the slab a stronger magnet. Its energy includes rev-vdW-DF2's change with spin less the clean slab's, of -0.01 eV.", "It had the program's warning on its electronic state: unconfirmed state."]}, "run_times": ["a search for a fragment's poses with the learned potential PET-MAD (101 atoms): 1,116 s on 16 vCPUs (Intel Xeon).", "relaxations with a learned potential, and not DFT (101 atoms): 16 s on one shared H100.", "rev-vdW-DF2 relaxation of a slab, 6 runs (90 to 101 atoms): 360 to 774 s each on 16 vCPUs (AMD EPYC).", "rev-vdW-DF2 single point on a slab, with a search for lower electronic states, 4 runs (90 to 101 atoms): 38 to 9,352 s each on 16 vCPUs (AMD EPYC, Intel Xeon).", "r²SCAN+rVV10 single point on a slab, with a search for lower electronic states, 2 runs (90 to 101 atoms): 210 to 334 s each on 16 vCPUs (AMD EPYC, Intel Xeon).", "optB88-vdW single point on a slab, with a search for lower electronic states (90 atoms): 889 s on 16 vCPUs (AMD EPYC).", "RPBE single point on a slab, with a search for lower electronic states (90 atoms): 1,175 s on 16 vCPUs (AMD EPYC).", "rev-vdW-DF2 single point on a slab, with a search for lower electronic states, 2 runs (101 atoms): 855 to 1,881 s each on 32 vCPUs (AMD EPYC).", "rev-vdW-DF2 force constants of an adsorbate by finite differences in the DFT code, 2 runs (101 atoms): 1,594 to 2,833 s each on 16 vCPUs (AMD EPYC, Intel Xeon).", "optB88-vdW single point on a slab, with a search for lower electronic states (101 atoms): 1,377 s on 32 vCPUs (Intel Xeon).", "RPBE single point on a slab, with a search for lower electronic states (101 atoms): 540 s on 32 vCPUs (AMD EPYC)."]}